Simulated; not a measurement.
{"series": "CH2CCH* → CHCCH* + H*, on the clean faces of conductors", "what_changes": "the face", "about": "These values are gathered from the members' own records, and the series may have further members that aren't given here. A pair of members is compared in the methods that have both. The methods disagree on it if two put it in opposite orders, each by more than any stated margin, and it's otherwise too close to tell if one is within that margin. Signs are counted likewise. A percentage is null where the mean size is within the margin. Agreement between methods doesn't show that they're right.", "quantities": [{"quantity": "the reaction's energy, in eV", "methods_and_checks": ["Plane-wave PAW DFT. rev-vdW-DF2 made the structures and vibrations, from starts that learned potentials proposed, and r²SCAN+rVV10, optB88-vdW and RPBE are single points on those structures. optB88-vdW is close kin to rev-vdW-DF2, so their agreement shows little, and RPBE has no dispersion, so it binds large fragments too weakly. A star marks what is adsorbed. Each fragment is alone in its cell on a clean face, where a film that grows is crowded and rough. Energies are electronic, with no zero-point energy unless they say so. Against 9 binding energies of H, O and small molecules on Ru, Rh and Ir, derived from measurements, the mean absolute error was 0.33 eV (29% of the mean size) in rev-vdW-DF2, 0.49 (43%) in r²SCAN+rVV10, 0.33 (29%) in optB88-vdW and 0.29 (25%) in RPBE. In rev-vdW-DF2, all of them were too strong. RPBE's error is mostly that of NH₃ and two alkanes, which it binds too weakly or not at all. In rev-vdW-DF2, 7 differences between them of over 0.2 eV (0.61 on average) were 25% off, and 100% had the right sign. So rev-vdW-DF2 missed our pass mark (0.2 eV and 25%, with differences under 50% off and 85% right in sign). Trends between faces are barely tested. No measured case had a halogen, a precursor or a large ligand, or was on Mo or a compound."], "members": [{"member": "CoSi₂(110)", "rev-vdW-DF2": 0.65, "r²SCAN+rVV10": 0.52, "optB88-vdW": 0.7, "RPBE": 0.59}, {"member": "CoSi₂(111)", "rev-vdW-DF2": 0.45, "r²SCAN+rVV10": 0.26, "optB88-vdW": 0.5, "RPBE": 0.41}, {"member": "Cu(111)", "rev-vdW-DF2": 0.58, "r²SCAN+rVV10": 0.45, "optB88-vdW": 0.6, "RPBE": 0.65}, {"member": "HfN(100)", "rev-vdW-DF2": 0.26, "r²SCAN+rVV10": -0.05, "optB88-vdW": 0.11, "RPBE": 0.13}, {"member": "Ir(100)", "rev-vdW-DF2": 0.34, "r²SCAN+rVV10": 0.24, "optB88-vdW": 0.42, "RPBE": 0.43}, {"member": "IrSi(011)", "rev-vdW-DF2": 0.26, "r²SCAN+rVV10": 0.38, "optB88-vdW": 0.28, "RPBE": 0.3}, {"member": "Mo(110)", "rev-vdW-DF2": -0.33, "r²SCAN+rVV10": -0.42, "optB88-vdW": -0.25, "RPBE": -0.17}, {"member": "Mo(111)", "rev-vdW-DF2": -0.1, "r²SCAN+rVV10": -0.13, "optB88-vdW": -0.11, "RPBE": -0.1}, {"member": "Mo(321)", "rev-vdW-DF2": -0.4, "r²SCAN+rVV10": -0.52, "optB88-vdW": -0.39, "RPBE": -0.42}, {"member": "NiSi(111)", "rev-vdW-DF2": -0.11, "r²SCAN+rVV10": -0.23, "optB88-vdW": -0.09, "RPBE": 0.05}, {"member": "PtSi(011)", "rev-vdW-DF2": -0.4, "r²SCAN+rVV10": -0.6, "optB88-vdW": -0.44, "RPBE": -0.38}, {"member": "Rh(100)", "rev-vdW-DF2": 0.21, "r²SCAN+rVV10": 0.14, "optB88-vdW": 0.29, "RPBE": 0.32}, {"member": "Rh(211)", "rev-vdW-DF2": -0.14, "r²SCAN+rVV10": -0.15, "optB88-vdW": -0.11, "RPBE": -0.13}, {"member": "Ru(10-11)", "rev-vdW-DF2": -0.41, "r²SCAN+rVV10": -0.5, "optB88-vdW": -0.32, "RPBE": -0.36}, {"member": "RuAl(100)", "rev-vdW-DF2": 0.6, "r²SCAN+rVV10": 0.86, "optB88-vdW": 0.48, "RPBE": 0.39}, {"member": "RuAl(110)", "rev-vdW-DF2": 0.17, "r²SCAN+rVV10": 0.04, "optB88-vdW": 0.26, "RPBE": 0.28}, {"member": "TaSi₂(10-12)", "note": "CH2CCH* moves an atom of the slab by 0.88 Å, so it doesn't simply lie on the face as that was cut. CHCCH* moves an atom of the slab by 1.07 Å, so it doesn't simply lie on the face as that was cut.", "rev-vdW-DF2": -0.12, "r²SCAN+rVV10": -0.12, "optB88-vdW": -0.11, "RPBE": -0.05}, {"member": "TiN(100)", "rev-vdW-DF2": 1.33, "r²SCAN+rVV10": 1.17, "optB88-vdW": 1.24, "RPBE": 1.33}, {"member": "W(110)", "rev-vdW-DF2": -0.21, "r²SCAN+rVV10": -0.38, "optB88-vdW": -0.09, "RPBE": -0.09}, {"member": "hexagonal MoSi₂(10-11)", "rev-vdW-DF2": -0.06, "r²SCAN+rVV10": -0.24, "optB88-vdW": 0.01, "RPBE": -0.11}, {"member": "tetragonal MoSi₂(110)", "rev-vdW-DF2": 0.28, "r²SCAN+rVV10": 0.34, "optB88-vdW": 0.24, "RPBE": 0.36}, {"member": "ε-TaN(10-11)", "rev-vdW-DF2": 0.19, "r²SCAN+rVV10": 0.3, "optB88-vdW": 0.27, "RPBE": 0.26}], "agreement": {"margin": 0.05, "all methods but RPBE": {"on_each_member's_sign": {"agree": 19, "disagree": 0, "too_close_to_tell": 3}, "on_each_pair's_order": {"agree": 188, "disagree": 12, "too_close_to_tell": 31}}, "all methods": {"on_each_member's_sign": {"agree": 17, "disagree": 0, "too_close_to_tell": 5}, "on_each_pair's_order": {"agree": 183, "disagree": 18, "too_close_to_tell": 30}}, "r²SCAN+rVV10 against rev-vdW-DF2": {"on_each_member's_sign": {"agree": 20, "disagree": 0, "too_close_to_tell": 2}, "on_each_pair's_order": {"agree": 197, "disagree": 9, "too_close_to_tell": 25}, "mean_difference": -0.0764, "mean_absolute_difference_as_percent_of_the_mean_size": 36.6, "mean_absolute_difference_in_changes_between_members_as_percent_of_their_mean_size": 29.4}, "optB88-vdW against rev-vdW-DF2": {"on_each_member's_sign": {"agree": 21, "disagree": 0, "too_close_to_tell": 1}, "on_each_pair's_order": {"agree": 198, "disagree": 2, "too_close_to_tell": 31}, "mean_difference": 0.0205, "mean_absolute_difference_as_percent_of_the_mean_size": 17.8, "mean_absolute_difference_in_changes_between_members_as_percent_of_their_mean_size": 16.7}, "RPBE against rev-vdW-DF2": {"on_each_member's_sign": {"agree": 20, "disagree": 0, "too_close_to_tell": 2}, "on_each_pair's_order": {"agree": 192, "disagree": 4, "too_close_to_tell": 35}, "mean_difference": 0.0295, "mean_absolute_difference_as_percent_of_the_mean_size": 22.0, "mean_absolute_difference_in_changes_between_members_as_percent_of_their_mean_size": 21.5}}}, {"quantity": "the barrier, as the rise from the reactants to the highest of them, the top and the products, in eV", "methods_and_checks": ["Plane-wave PAW DFT. rev-vdW-DF2 made the structures and vibrations, from starts that learned potentials proposed, and r²SCAN+rVV10, optB88-vdW and RPBE are single points on those structures. optB88-vdW is close kin to rev-vdW-DF2, so their agreement shows little, and RPBE has no dispersion, so it binds large fragments too weakly. A star marks what is adsorbed. Each fragment is alone in its cell on a clean face, where a film that grows is crowded and rough. Energies are electronic, with no zero-point energy unless they say so. Against 15 barriers of small molecules on Ru, Rh, Ir and NiAl, derived from measurements (three are those of functionals that match molecular beams, one of them RPBE), the mean absolute error was 0.41 eV (46% of the mean size) in rev-vdW-DF2, 0.50 (55%) in r²SCAN+rVV10, 0.35 (39%) in optB88-vdW and 0.16 (18%) in RPBE. On average rev-vdW-DF2 put the 7 from the gas 0.56 eV (77%) too low, the 5 splittings on the surface 0.29 eV (31%) too low and the 3 recombinations 0.28 eV (22%) too high. In rev-vdW-DF2, 29 differences between them of over 0.2 eV (0.87 on average) were 58% off, and 86% had the right sign. So rev-vdW-DF2 missed our pass mark (0.2 eV and 25%, with differences under 50% off and 85% right in sign). RPBE met it. Trends between faces are barely tested. No measured case had a halogen, a precursor or a large ligand, or was on Mo or a silicide."], "members": [{"member": "CoSi₂(110)", "rev-vdW-DF2": 1.06, "r²SCAN+rVV10": 1.04, "optB88-vdW": 1.2, "RPBE": 1.21}, {"member": "CoSi₂(111)", "rev-vdW-DF2": 1.34, "r²SCAN+rVV10": 1.36, "optB88-vdW": 1.46, "RPBE": 1.36}, {"member": "Cu(111)", "rev-vdW-DF2": 1.34, "r²SCAN+rVV10": 1.34, "optB88-vdW": 1.38, "RPBE": 1.44}, {"member": "HfN(100)", "rev-vdW-DF2": 1.25, "r²SCAN+rVV10": 1.17, "optB88-vdW": 1.2, "RPBE": 1.37}, {"member": "Ir(100)", "rev-vdW-DF2": 1.22, "r²SCAN+rVV10": 1.21, "optB88-vdW": 1.32, "RPBE": 1.31}, {"member": "IrSi(011)", "rev-vdW-DF2": 1.21, "r²SCAN+rVV10": 1.45, "optB88-vdW": 1.13, "RPBE": 1.13}, {"member": "Mo(110)", "rev-vdW-DF2": 0.69, "r²SCAN+rVV10": 0.66, "optB88-vdW": 0.81, "RPBE": 0.85}, {"member": "Mo(111)", "rev-vdW-DF2": 0.66, "r²SCAN+rVV10": 0.67, "optB88-vdW": 0.72, "RPBE": 0.74}, {"member": "Mo(321)", "rev-vdW-DF2": 0.58, "r²SCAN+rVV10": 0.57, "optB88-vdW": 0.63, "RPBE": 0.58}, {"member": "NiSi(111)", "rev-vdW-DF2": 1.24, "r²SCAN+rVV10": 1.22, "optB88-vdW": 1.28, "RPBE": 1.37}, {"member": "PtSi(011)", "rev-vdW-DF2": 1.04, "r²SCAN+rVV10": 1.05, "optB88-vdW": 1.06, "RPBE": 1.15}, {"member": "Rh(100)", "rev-vdW-DF2": 0.82, "r²SCAN+rVV10": 0.79, "optB88-vdW": 0.93, "RPBE": 0.93}, {"member": "Rh(211)", "rev-vdW-DF2": 0.58, "r²SCAN+rVV10": 0.62, "optB88-vdW": 0.62, "RPBE": 0.58}, {"member": "Ru(10-11)", "rev-vdW-DF2": 0.35, "r²SCAN+rVV10": 0.37, "optB88-vdW": 0.4, "RPBE": 0.37}, {"member": "RuAl(100)", "rev-vdW-DF2": 1.48, "r²SCAN+rVV10": 1.5, "optB88-vdW": 1.61, "RPBE": 1.52}, {"member": "RuAl(110)", "rev-vdW-DF2": 0.71, "r²SCAN+rVV10": 0.68, "optB88-vdW": 0.8, "RPBE": 0.81}, {"member": "TaSi₂(10-12)", "note": "CH2CCH* moves an atom of the slab by 0.88 Å, so it doesn't simply lie on the face as that was cut. CHCCH* moves an atom of the slab by 1.07 Å, so it doesn't simply lie on the face as that was cut.", "rev-vdW-DF2": 0.77, "r²SCAN+rVV10": 0.89, "optB88-vdW": 0.85, "RPBE": 0.87}, {"member": "TiN(100)", "rev-vdW-DF2": 1.89, "r²SCAN+rVV10": 1.92, "optB88-vdW": 1.97, "RPBE": 2.01}, {"member": "W(110)", "rev-vdW-DF2": 0.92, "r²SCAN+rVV10": 0.85, "optB88-vdW": 1.05, "RPBE": 1.05}, {"member": "hexagonal MoSi₂(10-11)", "rev-vdW-DF2": 0.72, "r²SCAN+rVV10": 0.65, "optB88-vdW": 0.84, "RPBE": 0.69}, {"member": "tetragonal MoSi₂(110)", "rev-vdW-DF2": 0.81, "r²SCAN+rVV10": 0.88, "optB88-vdW": 0.84, "RPBE": 0.87}, {"member": "ε-TaN(10-11)", "rev-vdW-DF2": 1.7, "r²SCAN+rVV10": 1.79, "optB88-vdW": 1.74, "RPBE": 1.72}], "agreement": {"margin": 0.05, "all methods but RPBE": {"on_each_member's_sign": {"agree": 22, "disagree": 0}, "on_each_pair's_order": {"agree": 196, "disagree": 8, "too_close_to_tell": 27}}, "all methods": {"on_each_member's_sign": {"agree": 22, "disagree": 0}, "on_each_pair's_order": {"agree": 192, "disagree": 10, "too_close_to_tell": 29}}, "r²SCAN+rVV10 against rev-vdW-DF2": {"on_each_member's_sign": {"agree": 22, "disagree": 0}, "on_each_pair's_order": {"agree": 204, "disagree": 2, "too_close_to_tell": 25}, "mean_difference": 0.0136, "mean_absolute_difference_as_percent_of_the_mean_size": 4.6, "mean_absolute_difference_in_changes_between_members_as_percent_of_their_mean_size": 16.3}, "optB88-vdW against rev-vdW-DF2": {"on_each_member's_sign": {"agree": 22, "disagree": 0}, "on_each_pair's_order": {"agree": 205, "disagree": 1, "too_close_to_tell": 25}, "mean_difference": 0.0664, "mean_absolute_difference_as_percent_of_the_mean_size": 7.7, "mean_absolute_difference_in_changes_between_members_as_percent_of_their_mean_size": 14.0}, "RPBE against rev-vdW-DF2": {"on_each_member's_sign": {"agree": 22, "disagree": 0}, "on_each_pair's_order": {"agree": 205, "disagree": 1, "too_close_to_tell": 25}, "mean_difference": 0.0705, "mean_absolute_difference_as_percent_of_the_mean_size": 7.9, "mean_absolute_difference_in_changes_between_members_as_percent_of_their_mean_size": 15.9}}}]}